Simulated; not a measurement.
{"formula": "Na2Mo2O5(SeO3)2", "space_group": "C2/c", "property": "electronic permittivity and Born charges", "method": {"name": "HSE06 perturbation theory, with the ions held, on the structure from r²SCAN", "program": "dft", "known_error": "In our tests of HSE06 on 19 crystals without moments, the electronic permittivity was typically 2% from the measured one, and at worst 35% too low."}, "notes": ["The indices and the reflectance, at normal incidence, hold well below the gap and above the vibrations, and the polarisability is by Clausius and Mossotti's relation. A single permittivity is a mean over directions, and the single index and the reflectance follow from the mean electronic permittivity. The principal indices are listed lowest first, and the birefringence is their spread.", "Tensors have x along a and y in the plane of a and b, and a Born tensor is that of the atom at its site's listed position, with a row for each direction of the field. An element's sites are numbered in the structure's order.", "The structure's stability wasn't tested in HSE06.", "The remaining notes are on the crystal's structure and ground state.", "The gap in r²SCAN is typically 20 to 30% too narrow, by our tests."], "structure": {"cell": {"a": 16.55, "b": 6.474, "c": 9.413, "beta": 114.66}, "sites": [["Na", "4c", 0.25, 0.25, 0], ["Na", "4e", 0, 0.7416, 0.25], ["Mo", "8f", 0.1019, 0.2189, 0.2245], ["Se", "8f", 0.1675, 0.2545, 0.6107], ["O", "4e", 0, 0.1202, 0.25], ["O", "8f", 0.0566, 0.2631, 0.0279], ["O", "8f", 0.1072, 0.4602, 0.306], ["O", "8f", 0.1222, 0.1062, 0.7077], ["O", "8f", 0.1776, 0.0969, 0.4763], ["O", "8f", 0.2263, 0.2403, 0.2363]], "relaxed_in": "r²SCAN", "starting_structure": "a calculated one from the Materials Project"}, "values": {"electronic_permittivity": 3.52, "refractive_index": 1.88, "principal_refractive_indices": [1.756, 1.872, 1.993], "birefringence": 0.237, "reflectance_below_the_gap": 0.093, "electronic_polarisability_Å3_per_formula_unit": 25.0, "electronic_permittivity_tensor": [[3.97, 0, -0.03], [0, 3.09, 0], [-0.03, 0, 3.51]], "born_charges_e": [{"site": "Na1", "mean": 1.25, "tensor": [[1.08, 0.05, -0.2], [-0.08, 1.38, 0.04], [-0.24, -0.1, 1.31]]}, {"site": "Na2", "mean": 1.37, "tensor": [[1.28, 0, -0.08], [0, 1.41, 0], [-0.13, 0, 1.44]]}, {"site": "Mo", "mean": 5.76, "tensor": [[7.62, 0.27, -0.67], [0.48, 4.58, 0.56], [0.45, 1.0, 5.09]]}, {"site": "Se", "mean": 2.97, "tensor": [[3.39, 0.55, 0.46], [0.88, 2.02, -0.04], [-0.44, 0.3, 3.48]]}, {"site": "O1", "mean": -2.8, "tensor": [[-6.49, 0, 0.76], [0, -1.14, 0], [0.04, 0, -0.76]]}, {"site": "O2", "mean": -1.47, "tensor": [[-1.04, -0.06, 0.13], [-0.16, -0.65, 0.14], [-0.02, 0.21, -2.71]]}, {"site": "O3", "mean": -1.48, "tensor": [[-1.05, -0.03, 0.19], [-0.01, -2.15, -0.58], [0.11, -0.75, -1.24]]}, {"site": "O4", "mean": -2.05, "tensor": [[-2.02, -1.61, 0.76], [-0.75, -2.76, 0.65], [0.48, 1.12, -1.37]]}, {"site": "O5", "mean": -1.6, "tensor": [[-1.1, 0.21, 0.07], [0.01, -0.97, 0.12], [0.63, -0.52, -2.71]]}, {"site": "O6", "mean": -2.05, "tensor": [[-3.73, -0.02, -1.18], [-0.77, -0.88, -0.35], [-1.05, 0, -1.54]]}]}, "ground_state": {"method": "r²SCAN", "program": "dft", "energy_above_hull_meV_per_atom": 0, "magnetic_order": "none"}, "run_times": {"this_property": ["HSE06 single point (34 atoms, 12 k-points): 76 s on 16 vCPUs (Intel Xeon).", "HSE06 DFPT permittivity and Born charges with their ground state (34 atoms, 12 k-points, further k-points of its own for the field's response): 3.2 min on 32 vCPUs (Intel Xeon).", "Together these used 2.0 vCPU-hours."]}}